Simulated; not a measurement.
{"formula": "Gd5Mg3", "space_group": "P4/mmm", "property": "relaxed structure and formation energy", "method": {"name": "r²SCAN", "program": "dft", "known_error": "On alloys and other crystals with few anions or none in our tests, it missed measured formation enthalpies by 0.05 eV per atom and volumes by 1.5% on average. Its competing phases and elements may have used any of our builds. Put on one zero, their energies agreed within 0.13 meV per atom in nine of ten, but about one magnetic run in fifty ended in another state."}, "notes": ["A learned potential took the relaxation's first steps, and DFT finished it. No distortion of lower symmetry was looked for, except any that an order of spins or orbitals brings, so the crystal may be unstable against one.", "The hull is built from a list of measured and predicted phases of these elements, in the same method. Most of those were relaxed by a learned potential and then loosely by DFT, which in a few left the potential's cell as it was.", "The states at the Fermi level are averaged over about 0.1 eV.", "A label such as Gd1 counts that element's sites, in the structure's order.", "The formation energy is relative to ferromagnetic hcp Gd and hcp Mg.", "Our list of phases has no other structure of this formula, so none was compared.", "r²SCAN can choose the wrong magnetic order in a metal."], "caution": "Some of these results are doubtful; see the notes after them.", "values": {"formation_energy_eV_per_atom": -0.067, "energy_above_hull_meV_per_atom": 5, "cohesive_energy_eV_per_atom": 3.22, "band_gap_eV": 0.0, "states_at_fermi_level_per_eV_per_atom": 0.7, "unenhanced_sommerfeld_coefficient_mJ_per_K2_per_mol_of_atoms": 1.65, "density_g_per_cm3": 5.96, "volume_Å3_per_atom": 29.91, "magnetic_order": "ferromagnetic", "kind_of_order_is_decided_in_this_method": false, "net_moment_μB_per_formula_unit": 40.21, "dimensions_of_bonding": 3, "is_polar": false, "nearest_neighbours_Å": {"Gd–Mg": 3.33}, "neighbours": {"Gd1": "8 Mg at 3.33 Å and 6 Gd at 3.85 Å", "Gd2": "4 Mg at 3.34 Å and 9 Gd (4 at 3.57 and 5 at 3.85 Å)", "Gd3": "4 Mg at 3.33 Å and 9 Gd (4 at 3.57 and 5 at 3.85 Å)", "Mg1": "8 Gd at 3.33 Å [cube]", "Mg2": "8 Gd (4 at 3.33 and 4 at 3.34 Å)"}, "shortest_distances_of_other_pairs_Å": {"Mg–Mg": 3.83}, "lowest_mixture_of_other_formulas": [{"formula": "GdMg", "space_group": "P4/mmm", "share_of_atoms": 0.75, "formation_energy_eV_per_atom": -0.096, "structure_is_from": "the Materials Project"}, {"formula": "Gd", "share_of_atoms": 0.25}], "energy_above_that_mixture_meV_per_atom": 5}, "structure": {"cell": {"a": 3.847, "c": 16.167}, "sites": [["Gd", "1a", 0, 0, 0], ["Gd", "2g", 0, 0, 0.238], ["Gd", "2h", 0.5, 0.5, 0.381], ["Mg", "1b", 0, 0, 0.5], ["Mg", "2h", 0.5, 0.5, 0.1185]], "relaxed_in": "r²SCAN", "before_relaxation": {"source": "a guess, made by putting other elements into another crystal's structure, and relaxing or resizing it with learned potentials", "space_group": "P4/mmm", "cell": {"a": 3.76, "c": 16.687}, "sites": [["Gd", "1a", 0, 0, 0], ["Gd", "2g", 0, 0, 0.236], ["Gd", "2h", 0.5, 0.5, 0.3803], ["Mg", "1b", 0, 0, 0.5], ["Mg", "2h", 0.5, 0.5, 0.1154]]}}, "notes_on_the_results": {"notes": ["The relaxed crystal is itself among the listed phases, one built by analogy with a form of Tb₅Mg₃.", "The magnetic order is undecided, since the lowest states are too close to rank with confidence."]}, "run_times": {"relaxation_and_ground_state": ["The learned potential PET-OMat, first guess at the structure, which DFT may not use (8 atoms): 9 s on 4 vCPUs (AMD EPYC).", "r²SCAN single point, 15 runs (8 atoms, spin-polarised): from 8 s (36 k-points) to 37 s (243 k-points, light settings) on 4 vCPUs (AMD EPYC), summing to 4.2 min.", "r²SCAN single point, 15 runs (spin-polarised): from 8 s (16 atoms, 98 k-points, light settings) to 41 s (16 atoms, 128 k-points, light settings) on 16 vCPUs, summing to 4.0 min.", "r²SCAN relaxation, 3 runs (spin-polarised): from 21 s (16 atoms, 80 k-points, 5 steps) to 47 s (16 atoms, 98 k-points, 5 steps) on 16 vCPUs, summing to 91 s.", "r²SCAN single point with band energies (8 atoms, 400 k-points, bands at 111 k-points, spin-polarised): 13 s on 16 vCPUs (AMD EPYC).", "Together these used 1.8 vCPU-hours."]}}